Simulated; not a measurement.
{"stack_from_the_bottom_up": "Mo(001) | about 7.5 Cl atoms per nm² | Mo(001)", "subject": "The electrical resistance and the adhesion of a join that holds foreign atoms, such as an etch, a precursor or the air leaves, as at the floor of a via in a chip's wiring.", "series": ["Conductors on both sides of about 7.5 Cl atoms per nm² (what changes is the conductor)", "About 7.5 foreign atoms per nm² between two crystals of Mo(001) (what changes is their element)"], "method": {"structure": "Plane-wave PAW r²SCAN in our DFT code, at 0 K, with a smooth cutoff centred on 450 eV and no spin–orbit coupling. The slab has 90 atoms and 60 Å², with vacuum beyond it and a dipole correction. Its crystals share one plane lattice, at which each bulk was relaxed along the normal. Each lead's outer planes keep that bulk's spacing, and the upper ones move as one block. The rest was relaxed with 12 k-points in the plane and 0.2 eV of Gaussian smearing, with spin. The candidate forms were ranked without spin, and only the lowest few were tried with it.", "search": "The learned potentials PET-MAD-XS and PET-MAD proposed forms, in 1,350 relaxations and short anneals. Those varied each crystal's translation and twin, the foreign atoms' places, and the number of each lead's atoms at its face (by whole formula units), which come from or go to its bulk. 3 of 4 independent searches ended within 0.01 J/m² of PET-MAD's lowest. r²SCAN relaxed 12 forms, and the lowest that kept both leads' crystals whole is given, whose start PET-MAD had put 0.08 J/m² over its own. The faces, their orientation and the repeat were chosen, and the foreign atoms were kept at the join and from forming a gas's molecules, so their loss wasn't tried.", "resistance": "Landauer transmission at zero bias between two semi-infinite perfect crystals, from plane-wave PAW DFT in our DFT code, in r²SCAN, PBEsol and LAK (the meta-GGA of Lebeda, Aschebrock and Kümmel), all on one structure. The junction's potential comes from a slab of 174 atoms, with about 15 Å or more of each crystal, k-points that span 38 Å or more, a Gaussian smearing of 0.1 eV and no search for lower electronic states. Each crystal's potential comes from a bulk run of its own. The plane waves fade out smoothly around 450 eV in r²SCAN, 390 eV in PBEsol and 570 eV in LAK. The conductance per area, G, is averaged over the electrons' energies at 300 K, with the atoms at rest, and is summed over 86 inequivalent k-points in r²SCAN, on a fixed mesh of 14×12. With G₁ and G₂ the perfect crystals' ballistic conductances, the specific resistance is 1/G − (1/G₁ + 1/G₂)/2, a formula that takes the arriving electrons' directions to be randomised. 1 fΩ m² is 10⁻¹⁵ Ω m².", "adhesion": "The work of separation is the least that was found for a cut at the join, with the foreign atoms free to take any place on either face, so a fast crack may need more. The leads' atoms only relax after each such move, though that can rebuild a face. None comes from or goes to the bulk on parting, so the faces keep any vacancies of the join. The potentials relaxed 761 partings, and r²SCAN their best 6. Those came from two independent searches, whose works differed by 0.07 J/m² (3.9%). They tried other places for the foreign atoms only in cuts that ran among them or within about a plane of the nearest, though then from any depth, and only relaxed the other cuts. Each half keeps the stack's plane lattice, and was shaken and relaxed by r²SCAN, with no other search for reconstructions. The energies are single points with 30 k-points and 0.15 eV of smearing, extrapolated to none, each with a search for lower electronic states, which tries other magnetic orders in r²SCAN only. PBEsol and RPBE use r²SCAN's structures, scaled evenly to their own mean volume of the two leads."}, "checks_and_errors": {"resistance": "This method missed its lab check. On sharp joins of 27 pairs of elemental metals, the main method differed from the resistances measured in cold, mostly sputtered multilayers by a factor of 1.8 on average, with 16 too high, and several off by over threefold. A magnet counted by a quarter of the sum of its two spins' resistances. Without the 4 pairs that mix most in those samples the mean factor was 1.6. Where two pairs' measurements differ by over 75%, it ordered them rightly 83% of the time. Through a layer of h-BN it was many orders of magnitude under the one measurement, whose transferred sheet may not have been in clean contact. We found no usable measurement for a conducting liner, a residue or a compound's join. As a second code, SIESTA with TBtrans repeated 88 of our smaller junctions in PBEsol, on the same structures and by the same formula. Of those, 53 had a liner or residue, and 81 were drawn at random. It gave no result on 2 more. It hadn't finished 2 more. Our DFT code's whole resistance differed from SIESTA's by a median 1.9%, and by at most 17%.", "adhesion": "Works of adhesion missed our lab check, on 12 similar pairs, nearly all with Cu. Clean cells at 0 K differed from the measurements, most of which were made hot, by 99% of their size on average (10 too high).", "our_tests_of_these_stacks": "In 12 stacks, longer leads with refined k-points moved the resistance by under 4%, but by 9% through graphene. In eight, denser k-points moved the work by under 1%. The structure is far less sure. Nearly tied forms have differed twofold in resistance. In ten such joins a repeat of 1.6 to 2 times the area, with nearly the same amount, changed the resistance by a median 11% and by up to 33%. It changed the work by a median 11% and by up to 43%, except that the weakest join's doubled. Those changes include any misses of the searches. In 12 drawn at random, a search of twice the effort from another seed ended over 0.01 J/m² lower twice and higher twice, by up to 0.09 J/m² (about 4% of a typical work). ", "limits": "A join with foreign atoms is in the lowest form that was found with the conductors' faces free to rearrange, and not as a process would leave it. Leads of one conductor are aligned or twinned, so their clean join has no ordinary grain boundary and little or no resistance, whereas two conductors' has its own. The repeat is too small for wide islands. Semilocal functionals can make an oxide or a halide conduct too well."}, "layers_in_r²SCAN": {"lower Mo": {"crystal": "bcc", "surface_cells": 6, "principal_strains_in_the_plane_percent": [0.0, 0.0], "strain_along_the_normal_percent": 0.0}, "Cl": {"atoms": {"Cl": 4}, "atoms_per_nm2": 6.7, "range_of_their_heights_A": 1.54}, "upper Mo": {"crystal": "bcc", "surface_cells": 6, "principal_strains_in_the_plane_percent": [0.0, 0.0], "strain_along_the_normal_percent": 0.0, "least_angle_between_its_closest_rows_and_those_of_the_crystal_below_deg": 0}, "the_conductor's_atoms_at_the_join_beyond_two_perfect_faces": 2}, "resistance": {"by_method": {"r²SCAN": {"specific_resistance_fOhm_m2": 1.28, "conductance_per_fOhm_m2": 0.4804, "perfect_crystal's_ballistic_conductance_per_fOhm_m2": 1.24, "percent_of_channels_reflected": 61.3, "change_in_the_resistance_on_every_other_k_point_percent": -1.8}, "PBEsol": {"specific_resistance_fOhm_m2": 1.19, "conductance_per_fOhm_m2": 0.5052, "perfect_crystal's_ballistic_conductance_per_fOhm_m2": 1.27, "percent_of_channels_reflected": 60.4, "change_in_the_resistance_on_every_other_k_point_percent": -1.4}, "LAK": {"specific_resistance_fOhm_m2": 1.39, "conductance_per_fOhm_m2": 0.4516, "perfect_crystal's_ballistic_conductance_per_fOhm_m2": 1.21, "percent_of_channels_reflected": 62.6, "change_in_the_resistance_on_every_other_k_point_percent": -1.6}}, "range_across_methods_as_percent_of_their_mean": 14.9, "what_it_adds_to_a_via_of_10_by_10_nm_in_r²SCAN_ohm": 12.8}, "adhesion": {"the weakest cut": {"work_of_separation_J_m2": {"r²SCAN": 1.85, "PBEsol": 2.3, "RPBE": 1.13}, "Cl_atoms_on_each_half": {"lower": 2, "upper": 2}, "outer_layers_of_each_relaxed_half_ending_at_its_face": {"lower": "6 Mo / 2 Mo / 1 Cl / 1 Cl", "upper": "6 Mo / 6 Mo / 2 Cl"}, "work_functions_of_the_parted_faces_in_r²SCAN_eV": {"lower half": 4.65, "upper half": 4.62}}}, "other_low_forms": [{"r²SCAN_energy_over_the_given_form_J_m2": 0.079, "r²SCAN_specific_resistance_fOhm_m2": 1.14}, {"r²SCAN_energy_over_the_given_form_J_m2": 0.121, "the_conductor's_atoms_at_the_join_beyond_two_perfect_faces": 3, "r²SCAN_specific_resistance_fOhm_m2": 1.19}], "with_copper_for_comparison": {"Cu(111) | about 7.5 Cl atoms per nm² | Cu(111)": {"specific_resistance_fOhm_m2": {"r²SCAN": 3.69, "PBEsol": 2.92, "LAK": 4.34}, "work_of_separation_J_m2": {"r²SCAN": 0.26, "PBEsol": 0.26}}}, "bonds_and_charges_in_r²SCAN": {"Cl": {"its_atoms": {"Cl": {"atoms": 4, "mean_bader_charge_e": -0.73, "mean_hirshfeld_moment_muB": 0.0}}, "their_neighbours": {"Cl-Cl": {"shortest_A": 2.91}, "Cl-Mo": {"shortest_A": 2.39, "within_2.96_A": {"for_each_atom": 4.0, "mean_A": 2.47}}}, "the_leads'_atoms_that_it_touches_beyond_that_range": {"Mo": {"atoms": 14, "mean_bader_charge_e": 0.13, "mean_hirshfeld_moment_muB": 0.01}}}, "the leads' deeper relaxed planes": {"lower Mo": {"Mo": {"atoms": 18, "mean_bader_charge_e": 0.01, "mean_hirshfeld_moment_muB": -0.02}}, "upper Mo": {"Mo": {"atoms": 15, "mean_bader_charge_e": 0.04, "mean_hirshfeld_moment_muB": -0.02}}}, "net_bader_charge_e_per_nm2": {"Cl": -4.9}}, "notes": ["From the bottom up, the repeat's layers of atoms around the Cl are 6 Mo / 6 Mo / 4 Mo + 2 Cl / 4 Mo + 2 Cl / 6 Mo / 6 Mo, with 1.6, 1.6, 1.7, 1.7 and 1.5 Å between their mean heights. The plane there that the fewest bonds between the leads' atoms cross has 43% as many as in the lower crystal, counting a bond as fading from 2.81 to 3.14 Å.", "On parting, 2 Mo of the leads moved by over 1 Å (up to 3.0), and the work includes whatever that rebuilding gains.", "In r²SCAN the program warned that its search may have missed a lower electronic state of the stack.", "r²SCAN found moments of up to 1.1 μB in the stack, 1.1 μB in the lower half and 0.9 μB in the upper half, counting the slab's far faces. The other methods' single points lost them, so those moments may be an artefact of r²SCAN."], "structure": {"about": "The relaxed slab. Its first 18 atoms and its next 18 are perfect crystal, which the lower and the upper lead continue.", "cell_A": [[7.0454, 0.0, 0.0], [2.8181, 8.4544, 0.0], [0.0, 0.0, 36.0]], "atoms_A": [["Mo", 3.523, 3.523, 9.651], ["Mo", 6.341, 4.932, 9.651], ["Mo", 2.114, 6.341, 9.651], ["Mo", 4.932, 7.75, 9.651], ["Mo", 4.932, 0.705, 9.651], ["Mo", 0.705, 2.114, 9.651], ["Mo", 1.409, 4.227, 8.075], ["Mo", 4.227, 5.636, 8.075], ["Mo", 7.045, 7.045, 8.075], ["Mo", 0.0, 0.0, 8.075], ["Mo", 2.818, 1.409, 8.075], ["Mo", 5.636, 2.818, 8.075], ["Mo", 6.341, 4.932, 6.5], ["Mo", 2.114, 6.341, 6.5], ["Mo", 4.932, 7.75, 6.5], ["Mo", 4.932, 0.705, 6.5], ["Mo", 0.705, 2.114, 6.5], ["Mo", 3.523, 3.523, 6.5], ["Mo", 4.932, 0.705, 25.62], ["Mo", 0.705, 2.114, 25.62], ["Mo", 3.523, 3.523, 25.62], ["Mo", 6.341, 4.932, 25.62], ["Mo", 2.114, 6.341, 25.62], ["Mo", 4.932, 7.75, 25.62], ["Mo", 0.0, 0.0, 27.196], ["Mo", 2.818, 1.409, 27.196], ["Mo", 5.636, 2.818, 27.196], ["Mo", 1.409, 4.227, 27.196], ["Mo", 4.227, 5.636, 27.196], ["Mo", 7.045, 7.046, 27.196], ["Mo", 4.932, 7.75, 28.771], ["Mo", 4.932, 0.705, 28.771], ["Mo", 0.705, 2.114, 28.771], ["Mo", 3.523, 3.523, 28.771], ["Mo", 6.341, 4.932, 28.771], ["Mo", 2.114, 6.341, 28.771], ["Mo", 4.916, 0.687, 15.959], ["Mo", 7.714, 2.114, 15.812], ["Mo", 3.558, 3.523, 15.812], ["Mo", 6.356, 4.949, 15.959], ["Mo", 9.128, 6.335, 16.039], ["Mo", 4.963, 7.755, 16.039], ["Mo", 2.852, 1.418, 14.328], ["Mo", 5.636, 2.818, 14.326], ["Mo", 8.42, 4.218, 14.328], ["Mo", 4.242, 5.631, 14.409], ["Mo", 7.045, 7.045, 14.415], ["Mo", 7.03, 0.005, 14.409], ["Mo", 0.699, 2.113, 12.77], ["Mo", 3.529, 3.523, 12.77], ["Mo", 6.339, 4.938, 12.808], ["Mo", 2.109, 6.342, 12.821], ["Mo", 4.937, 7.749, 12.821], ["Mo", 4.933, 0.698, 12.808], ["Mo", 5.636, 2.818, 11.213], ["Mo", 1.41, 4.23, 11.221], ["Mo", 4.226, 5.641, 11.239], ["Mo", 7.045, 7.045, 11.225], ["Mo", 0.001, -0.005, 11.239], ["Mo", 2.818, 1.406, 11.221], ["Mo", 4.349, 5.695, 17.628], ["Mo", 6.271, 5.12, 19.243], ["Mo", 2.149, 6.307, 19.272], ["Mo", 4.897, 7.784, 19.272], ["Mo", 5.001, 0.516, 19.243], ["Mo", 7.045, 7.045, 17.597], ["Mo", 5.636, 2.818, 21.009], ["Mo", 8.436, 4.262, 21.057], ["Mo", 4.254, 5.645, 20.858], ["Mo", 7.045, 7.045, 20.837], ["Mo", 7.019, -0.008, 20.858], ["Mo", 2.836, 1.375, 21.057], ["Mo", 0.732, 2.065, 22.504], ["Mo", 3.495, 3.571, 22.504], ["Mo", 6.363, 4.925, 22.47], ["Mo", 9.155, 6.368, 22.436], ["Mo", 4.936, 7.723, 22.436], ["Mo", 4.91, 0.711, 22.47], ["Mo", 2.835, 1.403, 24.091], ["Mo", 5.636, 2.818, 24.059], ["Mo", 8.437, 4.234, 24.091], ["Mo", 4.218, 5.633, 24.051], ["Mo", 7.045, 7.045, 24.037], ["Mo", 0.009, 0.004, 24.051], ["Cl", 1.982, 1.179, 17.674], ["Cl", 7.326, 2.973, 19.217], ["Cl", 2.246, 4.458, 17.674], ["Cl", 3.947, 2.663, 19.216], ["Mo", 9.742, 8.396, 17.628], ["Mo", 5.636, 2.818, 17.316]]}, "run_times": ["r²SCAN relaxation of a bulk crystal, in our DFT code (1 atoms): 9 s on 16 vCPUs (AMD EPYC).", "r²SCAN relaxation of the bulk crystals on their common plane lattice, in our DFT code (1 atoms): 14 s on 16 vCPUs (AMD EPYC 9755).", "search for the stack's forms with the learned potentials PET-MAD-XS and PET-MAD, 4 runs (85 to 91 atoms): 824 to 2,870 s each on 16 vCPUs (AMD EPYC, Intel Xeon).", "r²SCAN relaxation of the stack, in our DFT code, 15 runs (85 to 92 atoms): 284 to 1,537 s each on 16 vCPUs (AMD EPYC, AMD EPYC 9755, Intel Xeon, Intel Xeon 6975P-C).", "r²SCAN single point of a strained bulk crystal, in our DFT code (1 atoms): 19 s on 16 vCPUs (AMD EPYC 9755).", "r²SCAN single point, in our DFT code, 6 runs (38 to 91 atoms): 2,348 to 19,446 s each on 16 vCPUs (Intel Xeon).", "r²SCAN single point, in our DFT code, 3 runs (90 to 91 atoms): 166 to 495 s each on one H100.", "search for the weakest cut with the learned potentials PET-MAD-XS and PET-MAD, 2 runs (90 atoms): 168 to 195 s each on 16 vCPUs (AMD EPYC, Intel Xeon).", "r²SCAN relaxation of one of the parted halves, in our DFT code, 13 runs (38 to 52 atoms): 100 to 537 s each on 16 vCPUs (Intel Xeon).", "PBEsol relaxation of a bulk crystal, in our DFT code (1 atoms): 12 s on 16 vCPUs (AMD EPYC).", "PBEsol single point, in our DFT code, 2 runs (38 to 52 atoms): 222 to 561 s each on 16 vCPUs (Intel Xeon).", "RPBE relaxation of a bulk crystal, in our DFT code (1 atoms): 11 s on 16 vCPUs (AMD EPYC).", "RPBE single point, in our DFT code, 2 runs (38 to 52 atoms): 673 to 1,018 s each on 16 vCPUs (Intel Xeon).", "PBEsol single point, in our DFT code (90 atoms): 20 s on one H100.", "RPBE single point, in our DFT code (90 atoms): 32 s on one H100.", "r²SCAN transmission in our DFT code, 3 runs (174 to 175 atoms): 65 to 78 s each on one H100.", "PBEsol transmission in our DFT code (174 atoms): 72 s on one H100.", "LAK transmission in our DFT code (174 atoms): 103 s on one H100."]}